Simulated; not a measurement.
{"formula": "RbOsCl2F6", "space_group": "Pmmn", "property": "Bader charges", "method": {"name": "r²SCAN+rVV10, with Bader's analysis of the density", "program": "our DFT code", "known_error": "In our tests on over 100 crystals, our DFT code's and VASP's mean charges of an element differed by 0.01 e in the median, and by about 0.3 e at most, in perchlorates, where our DFT code's match a calculation with all the electrons."}, "notes": ["Sites are numbered by element in the order of the structure's list, and are given only where an element's atoms differ by 0.05 e or more.", "A Bader charge is not an oxidation state: in a salt it's usually smaller, and in an alloy it also counts how the atoms share the space.", "Our own script averages the atoms' charges, and gives any maximum of the density on a bond between two like atoms of a non-metal or metalloid to those atoms.", "The values leave out spin–orbit coupling.", "The remaining notes are on the crystal's structure and ground state.", "Without a U, the gap in r²SCAN+rVV10 of a compound with moments on an open d shell can be several times too narrow.", "With spin–orbit coupling a gap in r²SCAN+rVV10 is usually too narrow, so it needn't be nearer the real one than the gap without.", "The magnetic orders were compared without spin–orbit coupling, which is strong on Os, and can change which is lowest.", "r²SCAN+rVV10 can choose the wrong magnetic order, or give one to a crystal that really has none."], "caution": "The crystal's structure or ground state is in some doubt; see the notes after the results.", "values": {"mean_charges_e": {"Rb": 0.92, "Os": 2.76, "Cl": 0.02, "F": -0.62}, "charges_of_unlike_sites_e": {"F1": -0.62, "F2": -0.57, "F3": -0.67}, "mean_basin_volumes_Å3": {"Rb": 26.2, "Os": 10.5, "Cl": 28.1, "F": 16.4}}, "structure": {"origin_choice": 2, "cell": {"a": 6.268, "b": 7.409, "c": 8.414}, "sites": [["Rb", "2a", 0.25, 0.25, 0.0869], ["Os", "2b", 0.25, 0.75, 0.3239], ["Cl", "4e", 0.25, 0.615, 0.7924], ["F", "4e", 0.25, 0.4956, 0.3199], ["F", "4f", 0.5348, 0.25, 0.5238], ["F", "4f", 0.5362, 0.25, 0.8398]], "relaxed_in": "r²SCAN+rVV10", "starting_structure": "a calculated one from the Alexandria database"}, "ground_state": {"method": "r²SCAN+rVV10", "program": "our DFT code", "energy_above_hull_meV_per_atom": 84, "magnetic_order": "antiferromagnetic"}, "notes_on_the_results": {"notes": ["The basins leave out 2% of the cell, where the density is under 0.001 electrons per bohr³.", "The remaining notes are on the crystal's structure and ground state.", "The crystal's relaxation moved far from the starting structure."]}, "run_times": {"this_property": ["Our DFT code, r²SCAN+rVV10 single point with Bader charges (20 atoms, 120 k-points, spin-polarised): 44 s on 16 vCPUs (Intel Xeon)."]}}